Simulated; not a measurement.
{"formula": "CuAg2Zn9", "space_group": "P-1", "property": "plasma frequency and Fermi velocity", "method": {"name": "r²SCAN", "program": "The DFT code and BoltzTraP2 26.3.1", "known_error": "In our tests on 28 metals, its plasma frequencies missed the measured ones by 13% in the median and were mostly too high, most of all in the magnets Fe and FeSn, at 1.7 and 2.6 times the measured."}, "notes": ["BoltzTraP2 interpolated the bands from 4802 irreducible k-points. The sums over the Fermi surface are at 300 K, without spin–orbit coupling. The plasma frequency is Drude's, unscreened. All electrons are taken to have one mean free path λ, which isn't calculated. Correlations that make electrons heavier are left out."], "structure": {"cell": {"a": 4.362, "b": 6.548, "c": 6.814, "alpha": 96.88, "beta": 104.08, "gamma": 105.43}, "sites": [["Cu", "1a", 0, 0, 0], ["Ag", "2i", 0.3172, 0.4127, 0.2108], ["Zn", "1g", 0, 0.5, 0.5], ["Zn", "2i", 0.0847, 0.2993, 0.7906], ["Zn", "2i", 0.1339, 0.9011, 0.6702], ["Zn", "2i", 0.3938, 0.7877, 0.028], ["Zn", "2i", 0.5151, 0.7984, 0.4648]], "relaxed_in": "r²SCAN", "starting_structure": "a calculated one from the Alexandria database"}, "values": {"plasma_frequency_eV": 6.59, "rms_fermi_velocity_1e5_m_per_s": 10.9, "resistivity_times_mean_free_path_1e-16_ohm_m2": 13.0, "lowest_plasma_frequency_eV": 5.71, "highest_plasma_frequency_eV": 7.19, "resistivity_times_mean_free_path_along_best_axis_1e-16_ohm_m2": 11.5, "resistivity_times_mean_free_path_along_worst_axis_1e-16_ohm_m2": 16.6}, "ground_state": {"method": "r²SCAN", "program": "dft", "energy_above_hull_meV_per_atom": 63, "magnetic_order": "none"}, "notes_on_the_results": {"notes": ["The plasma frequency is 7.19 eV at 20° from [101], 6.77 at 16° from [1−1−1] and 5.71 at 19° from [110], with a root mean square of 6.59. On their own k-mesh, these sums have 0.21 states per eV and atom at the Fermi level.", "The resistivity times λ is 11.5 × 10⁻¹⁶ Ω m² at 24° from [101], 12.0 at 11° from [1−1−1] and 16.6 at 19° from [110], with a harmonic mean of 13.0."]}, "run_times": {"this_property": ["r²SCAN single point with band energies, 11 runs (12 atoms, 270 k-points): from 21 s (bands at 232 k-points) to 73 s (bands at 1,201 k-points) on 16 vCPUs (Intel Xeon), summing to 8.0 min.", "BoltzTraP2, band interpolation and Boltzmann transport, 3 runs (12 atoms, 7 bands): from 11 s (232 irreducible k-points) to 23 s (1,696 irreducible k-points) on 4 vCPUs (AMD EPYC), summing to 47 s.", "BoltzTraP2, band interpolation and Boltzmann transport (12 atoms, 7 bands, 4,802 irreducible k-points): 45 s on 32 vCPUs (AMD EPYC).", "Together these used 2.6 vCPU-hours."]}}